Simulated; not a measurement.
{"formula": "CaZnF4", "space_group": "I4_1/a", "property": "point defect", "of": {"defect": "interstitial F"}, "method": {"name": "r²SCAN supercell at one k-point, searched from several starting structures in PBEsol, relaxed in VASP, given its energies by single points in our DFT code, corrected for its size, and set against HSE06's band edges", "program": "VASP 6.6.1 for the supercells' structures, with our DFT code for their energies, our DFT code for the band edges and the permittivity, and pydefect 0.10.1 for the correction", "known_error": "This sort of defect wasn't checked systematically, but donors' levels deeper than 0.1 eV were 0.4 eV from measured ones on average, and anion vacancies' 0.6 eV, and localised holes were up to 0.8 eV too deep; formation energies were 0.5 eV off for Schottky and Frenkel pairs, nearly all in halides, and a like calculation of neutral oxygen vacancies was 0.8 eV off. All those tests but the oxygen vacancies' had VASP's energies for the supercells, and not our DFT code's. The cells weren't relaxed again in our DFT code, which would usually change the energies only slightly. A capture's relaxation and emission peak are more sensitive to that."}, "notes": ["Charges from +1 to −1 were calculated, in a supercell of 60 atoms whose images lie 10.0 Å apart. There, at one mean-value k-point, away from Γ, VASP relaxed nine defect structures with PBEsol, and then, with r²SCAN, the best at each charge that the defect held. A relaxation stops, often at its first step in the second functional, once it is predicted to gain under 4 meV more in the first or 8 meV in the second, and that gain is counted. One that runs out of steps may have up to 50 meV left. The size correction (after Kumagai and Oba) uses a static permittivity of 10.9 to 13.0 by axis.", "Only its likeliest places were calculated, so a lower one may have been missed. Only the nearest neighbours are listed, so longer bonds may be left out. HSE06 often makes so wide a gap too narrow, by a few tenths of an eV or, in the widest, by over 2 eV, so levels may lie further from one edge or both than is given, and one just inside the true gap may be missed. The edges' error also passes into the formation energies of charged states, and of those with a shallow or localised carrier.", "The remaining notes are on the crystal's structure and ground state.", "The gap of a halide in r²SCAN is typically 25 to 35% too narrow, by our tests."], "caution": "Some of these results are doubtful; see the notes after them.", "structure": {"origin_choice": 2, "cell": {"a": 5.256, "c": 10.988}, "sites": [["Ca", "4a", 0, 0.25, 0.125], ["Zn", "4b", 0, 0.25, 0.625], ["F", "16f", 0.1795, 0.0095, 0.2857]], "relaxed_in": "r²SCAN", "starting_structure": "a measured one from the Crystallography Open Database"}, "values": {"host_band_gap_eV": 7.75, "stable_charges": [0, -1], "further_charges_may_be_stable": true, "transition_levels": [{"charges": "0/-1", "above_valence_band_eV": 2.89, "below_conduction_band_eV": 4.87, "kind": "hole localised at the defect"}], "formation_energy_with_fermi_level_at_valence_band_top_eV": {"0": 0.72, "-1": 3.61}, "formation_energy_with_fermi_level_in_mid_gap_eV": -0.27, "growth_for_these_energies": {"favours_the_defect": "most", "chemical_potentials_from_elements_at_0_K_eV": {"F": -1.09}, "in_equilibrium_with": ["the phases into which the crystal would decompose, in its place", "F₂ gas at 1000 K and 1 bar"]}, "opposite_growth": {"chemical_potentials_from_elements_at_0_K_eV": {"F": -3.89}, "in_equilibrium_with": ["the phases into which the crystal would decompose, in its place", "elemental Zn", "solid ZnF₂ from the Materials Project"], "adds_to_formation_energy_eV": 2.8}, "unpaired_electrons": {"0": 1, "-1": 0}, "capture_of_a_carrier": {"charge_before": 0, "captures": "electron", "zero_phonon_line_eV": 4.87, "relaxation_energy_eV": 3.09, "mean_phonon_energy_meV": 51, "huang_rhys_factor": null, "classical_barrier_to_nonradiative_capture_eV": 0.25, "emission_peak_if_radiative_eV": 1.78, "emission_width_at_300_K_eV": 1.08}}, "ground_state": {"method": "r²SCAN", "program": "our DFT code", "energy_above_hull_meV_per_atom": 13, "magnetic_order": "none"}, "notes_on_the_results": {"notes": ["Aligned by the mean electrostatic potential, HSE06's valence-band top lies 1.22 eV below r²SCAN's, and its conduction-band bottom 0.50 eV above r²SCAN's, whose gap is 6.03 eV with the supercell's settings. Unless it is said below, a deep level stays put while those edges move, so its depth changes by that edge's shift.", "The formation energies and levels are from single points in our DFT code with r²SCAN, at the same k-point, on the structures that VASP relaxed: the perfect cell's and the defect's at charges of +1, 0 and −1, and also as the trapped hole distorts it. The elements' energies are our DFT code's too, as the chemical potentials are. The structures, the spins, the orbitals that decide which states count and the relaxation that follows a capture are VASP's. So are r²SCAN's own gap and band edges above, and the energy by which the perfect crystal traps a carrier, which therefore compares only roughly with the energies here.", "At the level (0/−1) the hole is localised on a pair of F that were 2.42 Å apart. Its energy is taken from the orbital that it empties, in the distorted cell with that orbital filled, since r²SCAN would spread it out, and moves with the valence-band top from r²SCAN to HSE06. It isn't known whether the defect can turn positive.", "At a charge of −1, it has 2 Zn at 2.03 to 2.06 Å, 1 F at 2.42 Å and 2 Ca at 2.59 to 2.74 Å, and 2 F atoms have moved 0.7 to 0.8 Å away from it. At a charge of 0 the defect has the localised hole. It is shared by two F, which close from 2.42 to 1.92 Å and hold 57% and 37% of its orbital.", "At a charge of +1 it or the atoms near it can rearrange, but the best such structure that was found seems to miss being stable by 0.22 eV (which isn't settled) where it comes nearest: it has 1 F at 1.67 Å, and one F atom has moved 0.8 Å away from it.", "These energies put the crystal 13 meV per atom above its competing phases of other formulas, which is within the functional's error, so it is taken as level with them, which narrows the chemical potentials' range or fixes them. From its element at 0 K, whatever else that would form, it costs 1.09 eV less.", "At a charge of 0 the defect can capture an electron from the conduction-band bottom, which frees 4.87 eV. The atoms then move, by 10.1 amu^½ Å in mass-weighted distance, and give 3.09 eV to phonons, so the emission peaks at 1.78 eV. Of that relaxation, 0.77 eV is the correction for the cell's size, mostly for the ions' polarisation beyond it. The motion and its forces are only those within the cell. By the forces that set off that motion, the phonons' mean energy is 51 meV, and so the Huang–Rhys factor is 61. That makes the band 0.93 eV wide at half its height in the cold, and 1.08 eV at 300 K. The two states' parabolas cross 0.25 eV up, which is the classical barrier to capture without light. Any error in HSE06's gap passes into these energies. Stiff modes rule the phonons' mean energy, and far softer ones the atoms' motion, so that Huang–Rhys factor can't be trusted. The electron is taken from its band's edge, though by this method it first traps itself in this crystal, by 0.63 eV, which would lower the zero-phonon line by as much. In our tests in GaN, this method's emission peaks were 0.15 to 0.9 eV too low.", "This method gives each carrier all of its band edge's move from r²SCAN to HSE06, or none of it, though a carrier may really take a part. Carriers that several atoms near the defect share are given none, which may leave the calculated state too low at a charge of +1. So the energy at a charge of +1 turns on that, and isn't settled.", "By this method a hole also traps itself in the perfect crystal, by 1.55 eV, so no more than the rest of its depth binds it to the defect.", "These numbers aren't settled, and are only for information. With the Fermi level at the valence-band top, the formation energy came out at 0.94 eV at a charge of +1.", "F₂ is taken as no richer than at 1000 K and 1 bar, and all else is at 0 K. With the Fermi level less than 4.15 eV below the conduction-band bottom its energy is below zero, so it would form until it had pushed the Fermi level back.", "The remaining notes are on the crystal's structure and ground state.", "Learned potentials relaxed some other structures of this formula and put them higher, and DFT didn't calculate them, so one may still be lower."]}, "run_times": {"this_property": ["Our DFT code, r²SCAN single point, 6 runs: from 7 s (12 atoms, 75 k-points) to 34 s (60 atoms, 1 k-point) on 4 vCPUs, summing to 1.9 min.", "Our DFT code, HSE06 single point (12 atoms, 32 k-points): 13 s on 16 vCPUs (AMD EPYC).", "Our DFT code, r²SCAN single point with band energies, 2 runs (12 atoms, 128 k-points): 6 s (bands at 4 k-points) and 23 s (bands at 15 k-points) on 4 vCPUs.", "Our DFT code, r²SCAN DFPT Γ-point phonons, permittivity and Born charges with their ground state (12 atoms, 75 k-points, further k-points of its own for the field's response): 14 s on 16 vCPUs (AMD EPYC).", "pydefect, finite-size charge corrections, 17 runs: 2 to 4 s each on 4 vCPUs (Intel Xeon), summing to 41 s.", "Its runs, timed or not, include those on the perfect crystal, and any on an element, but not those behind its hull of competing phases."]}}